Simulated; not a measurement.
{"material": "amorphous Si₄₄H₃₃N₂₃ at 2.417 g/cm³", "family": "covalent amorphous films", "design": {"base": "Si", "second": "N", "second_percent": 23, "third": "H", "third_percent": 33, "fourth": null, "fourth_percent": 0, "packing": 101}, "nominal_atomic_percent": {"H": 33.0, "N": 23.0, "Si": 44.0}, "method": "One cell of this glass, which learned potentials quenched from the melt and DFT then relaxed. One cell's values scatter about the glass's. Springs hindered gas molecules from forming while it was hot, and where there is Si they also hinder any O from bonding to C or H. The density is an input. So fast a quench leaves far more dangling bonds than a real film has, and the composition may really crystallise or unmix. VASP then calculated the cells in r²SCAN+rVV10 at one k-point, without spin. A cell counts as relaxed if no force is over 0.15 eV/Å. A learned potential proposes how the ions follow a strain or a field, and directions in which it slides are pinned. That can leave one cell's modulus a fifth too high. The moduli are Voigt's averages, an upper bound. Neighbours are counted within 0.4 Å of the sum of their covalent radii but not across four-membered rings, and their means are over the atoms other than hydrogen. The mean bond length averages each kind of bond's median, and leaves out bonds to hydrogen. The formation energy is from the elements' crystals and molecules, whose runs had their own cutoff and k-meshes, with no correction. The electrons' responses are plain r²SCAN's. The spectrum is of independent electrons on a finer mesh, with the empty bands raised by HSE06's shift. The index is at 633 nm, from ε∞ in a finite field, with that spectrum's dispersion. A defect's absorption can pull a cell's index below √ε∞.", "check_against_measurements": {"summary": "Against measurements on deposited films, at their measured densities, this method's mean error, and its root-mean-square error in a change, were: Young's modulus 15% high and 31% (9 cases, and 4 with no value); index 31% high and 76% (10 cases, and 7 with no value); dielectric constant κ 4% low and 23% (13 cases, and 1 with no value). Over amorphous materials of all sorts, they were 1% high and 2% for 50 bond lengths, and 1% high and 13% for 53 coordination numbers. The index did no better than predicting no change. No formation energy or thermal conductivity was compared.", "properties": {"Young's modulus": {"bar": "missed, with an error in a change of 31%, against a bar of 22% and 143% for predicting no change", "least_change_taken_as_resolved": "37%"}, "dielectric constant κ": {"bar": "missed, with an error in a change of 23%, against a bar of 15% and 40% for predicting no change", "least_change_taken_as_resolved": "27%"}, "mean bond length": {"bar": "missed, with an error in a change of 2.7% among films, against a bar of 2% and 22% for predicting no change", "least_change_taken_as_resolved": "4%"}, "mean coordination number": {"bar": "missed, with an error in a change of 13% (15% among films), against a bar of 10% and 69% for predicting no change", "least_change_taken_as_resolved": "17%"}}, "failed": {"refractive index": "an error in a change of 76%, against a bar of 3.5% and 18% for predicting no change"}}, "atoms_in_the_cell": {"H": 44, "N": 30, "Si": 58}, "density_g_per_cm3": 2.417, "youngs_modulus_gpa": 115.062, "mean_coordination": 3.682, "mean_bond_length_angstrom": 1.953, "formation_energy_ev_per_atom": -0.301, "pressure_gpa": 4.96, "static_dielectric_constant": 11.064, "refractive_index": 2.936, "bulk_modulus_gpa": 87.808, "shear_modulus_gpa": 44.89, "electronic_dielectric_constant": 7.139, "hse06_gap_between_levels_at_gamma_ev": 1.384, "failures": [], "structure_from_the_learned_potential": {"cubic_cell_side_angstrom": 11.288, "positions_angstrom": {"H": [[2.235, 10.523, 6.599], [11.155, 6.675, 1.277], [7.873, 7.124, 6.143], [9.004, 9.561, 2.693], [9.43, 8.548, 4.86], [2.441, 9.104, 2.464], [4.133, 2.053, 7.269], [10.42, 1.938, 5.363], [3.284, 10.23, 8.564], [5.193, 7.679, 6.252], [3.237, 8.162, 7.596], [6.472, 0.108, 6.373], [0.938, 1.661, 6.331], [1.552, 8.531, 8.347], [8.363, 0.791, 5.682], [8.698, 11.175, 9.703], [8.096, 7.259, 3.95], [7.271, 10.403, 2.498], [1.999, 8.418, 5.528], [3.471, 3.607, 10.385], [10.944, 6.42, 5.356], [3.243, 0.96, 2.75], [7.828, 8.457, 1.975], [1.54, 2.827, 10.766], [4.684, 4.897, 7.373], [0.384, 8.89, 4.438], [9.081, 2.837, 3.158], [3.586, 0.154, 10.657], [0.153, 3.079, 8.833], [1.658, 7.39, 0.852], [10.985, 8.274, 6.751], [3.706, 8.841, 10.619], [10.325, 7.47, 3.372], [3.343, 2.119, 0.489], [5.104, 8.954, 1.117], [3.91, 0.379, 5.213], [8.815, 7.242, 9.28], [2.143, 7.042, 3.314], [4.508, 10.211, 6.934], [9.708, 9.729, 10.645], [4.355, 7.329, 9.102], [4.44, 1.583, 9.448], [6.512, 7.77, 7.737], [4.018, 5.514, 9.146]], "N": [[10.838, 10.119, 8.546], [1.498, 11.237, 4.168], [11.129, 4.989, 3.226], [10.115, 5.344, 10.509], [5.043, 0.181, 1.042], [1.311, 2.643, 3.354], [0.052, 5.559, 8.064], [1.506, 10.125, 10.433], [6.794, 9.162, 4.81], [0.649, 4.063, 5.783], [2.046, 4.907, 1.701], [4.517, 7.735, 5.487], [2.326, 3.858, 8.046], [11.224, 7.771, 10.151], [2.527, 5.971, 6.349], [10.995, 3.139, 1.098], [5.762, 7.189, 2.995], [2.699, 9.762, 1.732], [10.934, 1.12, 10.366], [1.056, 0.617, 1.393], [4.856, 9.858, 3.422], [11.215, 9.363, 1.302], [1.737, 5.605, 10.265], [9.668, 0.474, 1.492], [8.553, 9.202, 7.138], [4.056, 6.573, 0.456], [2.039, 1.202, 8.812], [10.555, 10.697, 5.856], [9.787, 1.261, 7.845], [1.933, 1.798, 6.111]], "Si": [[8.64, 5.783, 9.558], [10.818, 5.015, 4.889], [0.175, 6.094, 9.744], [10.25, 8.558, 0.082], [3.369, 4.909, 5.174], [6.727, 8.874, 10.519], [0.667, 9.097, 9.352], [6.316, 4.261, 1.961], [8.308, 2.632, 10.669], [2.344, 6.148, 0.504], [4.505, 2.606, 3.291], [2.498, 0.181, 5.518], [4.706, 1.925, 1.034], [6.381, 11.135, 11.202], [8.162, 7.781, 0.703], [2.739, 2.249, 7.659], [6.174, 3.423, 11.051], [7.694, 2.507, 2.697], [10.047, 0.207, 9.193], [7.058, 5.678, 5.847], [6.911, 2.928, 5.719], [1.885, 3.186, 4.909], [2.831, 5.708, 3.084], [5.356, 8.383, 4.159], [10.336, 6.319, 2.454], [7.085, 6.197, 3.55], [1.346, 4.958, 7.096], [4.38, 10.049, 1.781], [8.158, 8.534, 5.586], [6.072, 4.983, 7.877], [0.858, 2.127, 9.678], [4.674, 7.701, 10.499], [10.247, 9.504, 7.077], [10.93, 1.394, 0.777], [9.71, 4.798, 7.792], [8.323, 5.632, 1.557], [1.779, 1.04, 2.871], [7.163, 9.04, 8.208], [5.783, 1.028, 9.179], [2.927, 4.621, 9.483], [1.334, 10.243, 0.836], [8.111, 1.017, 0.96], [4.784, 6.146, 1.992], [6.769, 2.777, 7.972], [9.748, 0.896, 6.166], [6.464, 10.499, 3.742], [8.834, 4.307, 5.675], [5.769, 10.736, 7.492], [0.749, 3.889, 2.261], [2.985, 7.622, 6.265], [5.485, 4.371, 4.506], [6.317, 1.443, 4.152], [9.004, 2.71, 8.459], [9.722, 4.101, 0.352], [0.035, 10.325, 4.349], [2.681, 11.065, 9.599], [6.368, 5.606, 10.084], [10.184, 10.339, 2.344]]}}, "structure_relaxed_by_dft": {"cubic_cell_side_angstrom": 11.288, "positions_angstrom": {"H": [[2.187, 10.46, 6.55], [11.142, 6.675, 1.311], [8.292, 7.093, 6.25], [8.989, 9.625, 2.656], [9.441, 8.821, 4.746], [2.443, 9.099, 2.413], [4.231, 2.003, 7.262], [10.448, 2.031, 5.552], [3.279, 10.172, 8.54], [5.12, 7.81, 6.276], [3.162, 8.205, 7.628], [6.515, 0.156, 6.381], [1.015, 1.712, 6.271], [1.505, 8.556, 8.286], [8.411, 0.779, 5.442], [8.649, 11.096, 9.869], [8.15, 7.27, 4.146], [7.276, 10.489, 2.542], [1.88, 8.379, 5.552], [3.228, 3.388, 10.484], [10.968, 6.353, 5.402], [3.237, 0.886, 2.644], [7.815, 8.537, 1.965], [1.081, 3.181, 10.299], [4.689, 5.256, 7.4], [0.373, 8.909, 4.439], [9.022, 2.794, 3.306], [3.667, 0.001, 10.658], [0.119, 2.59, 8.158], [1.623, 7.39, 0.874], [10.996, 8.288, 6.697], [3.689, 8.743, 10.557], [10.368, 7.491, 3.457], [3.245, 2.074, 0.552], [5.137, 9.018, 1.065], [3.946, 0.245, 5.209], [8.751, 7.213, 9.227], [2.232, 6.998, 3.372], [4.532, 10.247, 6.941], [9.688, 9.687, 10.647], [4.4, 7.21, 9.05], [4.396, 1.577, 9.496], [6.532, 7.779, 7.675], [4.128, 5.25, 9.364]], "N": [[10.756, 10.097, 8.542], [1.508, 11.246, 4.126], [11.177, 4.99, 3.242], [10.133, 5.354, 10.514], [5.06, 0.236, 1.064], [1.317, 2.634, 3.313], [0.091, 5.462, 8.078], [1.478, 10.124, 10.391], [6.763, 9.188, 4.815], [0.781, 4.007, 5.733], [2.079, 4.917, 1.704], [4.436, 7.844, 5.516], [2.375, 3.807, 8.061], [11.217, 7.757, 10.14], [2.564, 5.972, 6.393], [11.011, 3.169, 1.063], [5.768, 7.214, 3.047], [2.699, 9.757, 1.678], [10.894, 1.148, 10.264], [1.064, 0.63, 1.307], [4.838, 9.881, 3.401], [11.205, 9.368, 1.295], [1.789, 5.634, 10.258], [9.712, 0.489, 1.438], [8.543, 9.195, 7.044], [4.069, 6.602, 0.483], [2.133, 1.19, 8.842], [10.613, 10.75, 5.87], [9.467, 1.134, 7.85], [2.029, 1.761, 6.09]], "Si": [[8.654, 5.752, 9.535], [10.888, 4.942, 4.916], [0.206, 6.075, 9.743], [10.236, 8.521, 0.092], [3.467, 4.946, 5.24], [6.725, 8.91, 10.497], [0.628, 9.094, 9.319], [6.421, 4.329, 1.949], [8.253, 2.672, 10.725], [2.361, 6.179, 0.514], [4.363, 2.599, 3.471], [2.52, 0.128, 5.482], [4.606, 1.966, 1.149], [6.404, 11.196, 11.213], [8.128, 7.774, 0.737], [2.827, 2.209, 7.645], [6.093, 3.415, 11.125], [7.659, 2.487, 2.747], [9.922, 0.152, 9.208], [7.178, 5.923, 6.107], [6.975, 2.939, 5.75], [2.103, 3.143, 4.826], [2.911, 5.669, 3.092], [5.315, 8.42, 4.18], [10.38, 6.345, 2.532], [6.985, 6.203, 3.815], [1.403, 4.895, 7.088], [4.379, 10.079, 1.759], [8.185, 8.517, 5.453], [6.044, 5.086, 7.986], [0.749, 2.089, 9.384], [4.709, 7.64, 10.446], [10.237, 9.51, 7.029], [10.947, 1.432, 0.693], [9.754, 4.694, 7.825], [8.347, 5.668, 1.696], [1.784, 1.037, 2.803], [7.187, 9.05, 8.162], [5.752, 1.066, 9.205], [2.906, 4.49, 9.57], [1.322, 10.242, 0.798], [8.133, 1.043, 0.993], [4.851, 6.153, 1.984], [6.657, 2.863, 7.993], [9.705, 0.899, 6.16], [6.427, 10.545, 3.763], [8.84, 4.365, 5.69], [5.796, 10.776, 7.49], [0.774, 3.892, 2.25], [2.919, 7.648, 6.296], [5.581, 4.348, 4.474], [6.237, 1.472, 4.23], [8.871, 2.658, 8.504], [9.703, 4.145, 0.373], [0.047, 10.351, 4.343], [2.714, 11.017, 9.594], [6.388, 5.608, 10.207], [10.199, 10.373, 2.328]]}}, "run_times": ["melt and quenches on learned NEPs in LAMMPS, and an anneal on PET-MAD-S 1.6, 6 runs (128 to 132 atoms): 3,506 to 6,059 s each on 4 vCPUs (Intel Xeon).", "r²SCAN+rVV10 relaxation in VASP, 6 runs (128 to 132 atoms): 527 to 978 s each on 16 vCPUs (AMD EPYC, Intel Xeon).", "r²SCAN response to a field in VASP, 4 runs (129 to 132 atoms): 1,289 to 2,078 s each on 16 vCPUs (AMD EPYC).", "r²SCAN+rVV10 force constants in VASP, 4 runs (129 to 132 atoms): 770 to 1,198 s each on 16 vCPUs (AMD EPYC).", "r²SCAN+rVV10 elastic constants in VASP, 6 runs (128 to 132 atoms): 694 to 1,306 s each on 16 vCPUs (AMD EPYC, Intel Xeon).", "HSE06 levels in VASP, 4 runs (129 to 132 atoms): 82 to 207 s each on 16 vCPUs (AMD EPYC, Intel Xeon).", "r²SCAN optical spectrum in VASP, 4 runs (129 to 132 atoms): 323 to 628 s each on 16 vCPUs (AMD EPYC, Intel Xeon)."]}